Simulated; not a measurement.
{"formula": "V6WRu5", "space_group": "Cmmm", "property": "magnetic moments under pressure", "method": {"name": "r²SCAN, from cells of slightly less and more volume with the shape and atoms relaxed, at 0 K", "program": "dft", "known_error": "In our tests of r²SCAN on three strongly magnetic metals, the net moment's fall with pressure was within 12% of the measured one in two of them, but three times too small in YFe₂, and in 29 crystals whose d ln m/d ln V was 1 or more, another meta-GGA found no magnetic order in half, and typically differed by a factor of two in the rest."}, "notes": ["The values leave out spin–orbit coupling.", "The remaining notes are on the crystal's structure and ground state.", "r²SCAN can give a metal moments that are too large, or that the real one lacks, and can choose the wrong order."], "structure": {"cell": {"a": 4.245, "b": 12.766, "c": 6.008}, "sites": [["V", "4k", 0, 0, 0.2494], ["V", "8n", 0, 0.3349, 0.2494], ["W", "2b", 0.5, 0, 0], ["Ru", "2c", 0.5, 0, 0.5], ["Ru", "4i", 0, 0.1696, 0], ["Ru", "4j", 0, 0.1677, 0.5]], "relaxed_in": "r²SCAN", "starting_structure": "a calculated one from the Alexandria database"}, "values": {"log_moment_slope_with_log_volume": 4.11, "hydrostatic_bulk_modulus_GPa": 257}, "ground_state": {"method": "r²SCAN", "program": "dft", "energy_above_hull_meV_per_atom": 20, "magnetic_order": "ferromagnetic"}, "notes_on_the_results": {"notes": ["With 2% less and more volume (steps of 0.02 in ln V), and the shape and atoms relaxed, in the same magnetic order, the pressure changes by +5.38 and −4.89 GPa, which is a bulk modulus of 257 GPa. Each 1% of volume changes a by 0.34%, b by 0.33% and c by 0.34%.", "The integral of the spin density's size, which is 0.46 μB per atom, changes by −7.78% when squeezed and by +8.66% when stretched, so d ln m/d ln V is 4.11. The net moment changes by −0.107 and +0.110 μB per formula unit."]}, "run_times": {"this_property": ["r²SCAN relaxation in a fixed cell, 6 runs (12 atoms, 540 k-points, spin-polarised): from 25 s (2 steps) to 2.4 min (3 steps) on 16 vCPUs (Intel Xeon), summing to 5.6 min."]}}